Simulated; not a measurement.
{"formula": "Mg5Rh4Pd", "space_group": "P4/mmm", "property": "orbital make-up of the electronic states", "method": {"name": "r²SCAN, with Löwdin's projections of the states", "program": "our DFT code", "known_error": "In our tests on 61 crystals, our DFT code and VASP agreed within 0.05 eV on a centre and 1 point on a share nine times in ten, but another choice of orbitals often changes a share by 10 to 60% of itself, and typically moves a centre by 0.1 eV, or by 0.3 for an early metal's d and 0.7 for a metal's p."}, "notes": ["Our DFT code projects the states on free atoms' orbitals, made orthogonal by Löwdin's method, and our own script averages over energy, so counts and shares are approximate.", "A shell's centre is the mean energy of the middle 80% of its filled states, over all its element's atoms, and its marks are the means around their 10% and 90% points. Its count includes its share of the bonds, so a formally empty shell has one too.", "Energies are from the Fermi level, and states are counted down to −12 eV. A shell may have gaps between its marks, so its centre is a mean and needn't be a level. Weight in a distant band can pull a mark far out, and the centre too.", "Densities of states are of both spins, and are converged to about 5%, except beside narrow peaks and in dips. Those at the Fermi level are averaged over about 0.1 eV, so beside a steep edge they take in its tail."], "caution": "Some of these results are doubtful; see the notes after them.", "structure": {"cell": {"a": 3.105, "c": 15.477}, "sites": [["Mg", "1a", 0, 0, 0], ["Mg", "2g", 0, 0, 0.1979], ["Mg", "2g", 0, 0, 0.3949], ["Rh", "2h", 0.5, 0.5, 0.0988], ["Rh", "2h", 0.5, 0.5, 0.2978], ["Pd", "1d", 0.5, 0.5, 0.5]], "relaxed_in": "r²SCAN", "starting_structure": "a calculated one from the Alexandria database"}, "values": {"filled_shells": {"Rh 4d": {"electrons_per_atom": 8.9, "centre_eV": -1.74, "lower_mark_eV": -3.3, "upper_mark_eV": -0.6}, "Pd 4d": {"electrons_per_atom": 9.7, "centre_eV": -3.04, "lower_mark_eV": -4.3, "upper_mark_eV": -1.7}}, "states_at_the_fermi_level_per_eV_per_atom": 0.39, "mean_states_per_eV_per_atom_in_ranges_from_the_fermi_level": {"−1.5 to 0 eV": 1.29, "−0.3 to 0 eV": 0.51, "0 to 0.3 eV": 0.38, "0 to 1.5 eV": 0.26}, "shares_at_the_fermi_level_percent": {"Rh 4d": 57, "Pd 4d": 3, "the rest": 40}, "states_at_the_fermi_level_per_eV_per_atom_of_its_element": {"Rh 4d": 0.56, "Pd 4d": 0.13}}, "ground_state": {"method": "r²SCAN", "program": "our DFT code", "energy_above_hull_meV_per_atom": 2, "magnetic_order": "none"}, "notes_on_the_results": {"notes": ["Within 1.5 eV of the Fermi level the density of states, per eV and atom and averaged over about 0.1 eV, is highest (1.78) at −0.90 eV. Within 1.5 eV of the Fermi level it is lowest (0.18) at +0.90 eV.", "The rest of the states lies in shells that aren't named, such as most elements' outer s, or in no orbital, as between the atoms. At the Fermi level it is so large that the named shells are a poor description. Most metals' empty p shells aren't projected on, so their neighbours' counts and shares take in part of that weight."]}, "run_times": {"this_property": ["Our DFT code, r²SCAN single point with density of states (10 atoms, 363 k-points, 2,205-point k-mesh for the density of states): 14 s on 16 vCPUs (AMD EPYC)."]}}